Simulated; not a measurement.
{"formula": "Cs5Nb2S4Cl9", "space_group": "Immm", "property": "point defect", "of": {"defect": "S vacancy"}, "method": {"name": "DD-RSH-CAM supercell at one k-point, with the atoms held where r²SCAN+rVV10 left them after a search in PBEsol, and corrected for its size", "program": "VASP 6.6.1, with our DFT code for the band gap and the permittivities, and pydefect 0.10.1 for the correction", "known_error": "Seven anion vacancies' levels were 0.2 eV from measured ones on average."}, "notes": ["Charges from +2 to −2 were calculated, in a supercell of 60 atoms whose images lie 10.3 Å apart. There, at one mean-value k-point, away from Γ, VASP relaxed eight defect structures with PBEsol, and then, with r²SCAN+rVV10, the best at each charge that the defect held. A relaxation stops, often at its first step in the second functional, once it is predicted to gain under 4 meV more in the first or 8 meV in the second, and that gain is counted. One that runs out of steps may have up to 50 meV left. The size correction (after Kumagai and Oba) uses a static permittivity of 5.6 to 6.2 by axis.", "VASP then ran DD-RSH-CAM on three of the defect's structures and on the perfect cell, with the atoms held. Those are the states that were stable in r²SCAN or might become so, and the hybrid hasn't tested any other charge. The valence-band top is the perfect cell's highest level, moved by r²SCAN's step from its k-point to the true top, and the gap of 4.2 eV is DD-RSH-CAM's by our DFT code. DD-RSH-CAM's share of exact exchange falls from 100% at short range to 31% at long range, which is the inverse of the crystal's electronic permittivity, and is half way between at 0.4 Å. Where a band edge is made of d levels whose shell isn't full, DD-RSH-CAM's gap can be far too wide: by 1 to 3 eV in the monoxides from MnO to NiO (Liu et al., 2020, J. Phys.: Condens. Matter 32, 015502). In our tests it is 0.7 eV too wide in TiO₂, whose shell is empty, and in LiCoO₂, whose cobalt has no moment, it is 6.5 eV where HSE06 gives 4.2.", "Only the nearest neighbours are listed, so longer bonds may be left out.", "The remaining notes are on the crystal's structure and ground state.", "The gap in r²SCAN+rVV10 is typically 20 to 30% too narrow, by our tests."], "caution": "Some of these results are doubtful; see the notes after them.", "structure": {"cell": {"a": 7.167, "b": 10.336, "c": 16.25}, "sites": [["Cs", "2a", 0, 0, 0], ["Cs", "8l", 0, 0.2798, 0.3369], ["Nb", "4j", 0.5, 0, 0.4106], ["S", "8n", 0.2475, 0.4029, 0], ["Cl", "2b", 0, 0.5, 0.5], ["Cl", "8l", 0, 0.254, 0.1295], ["Cl", "8m", 0.2596, 0, 0.2962]], "relaxed_in": "r²SCAN+rVV10", "starting_structure": "a calculated one from the Materials Project"}, "values": {"host_band_gap_eV": 4.16, "stable_charges": null, "transition_levels": [{"charges": "0/-1", "above_valence_band_eV": 2.94, "below_conduction_band_eV": 1.21}]}, "ground_state": {"method": "r²SCAN+rVV10", "program": "our DFT code", "energy_above_hull_meV_per_atom": 0, "magnetic_order": "none"}, "notes_on_the_results": {"notes": ["The study in r²SCAN has these doubts. A separate search, for the crystal's doping limits, found this defect lower, with a formation energy at the valence-band top of 10.22 eV at a charge of −4. So which charges are stable isn't settled, nor is any level or energy that this undercuts. The hybrid ran only on its structures, so a level beside a charge of −4 isn't settled here either.", "As the Fermi level rises through the gap, the defect's charge seems to go from 0 to −1. (0/−1) lies 2.94 eV above the valence-band top and 1.21 eV below the conduction-band bottom. No positive state was found to be stable in the gap.", "Counting from the valence-band top, the study from r²SCAN+rVV10's energies, in HSE06's gap of 2.7 eV, has (0/−1) at 2.19 eV. That puts (0/−1) 0.49 eV below HSE06's conduction-band bottom.", "At a charge of 0, its nearest S (at first 2.01 Å away) moves about 0.8 Å inwards. At a charge of −1, with one unpaired electron and 73% of the atoms' spin on one Nb, one S atom nearby moves 1.0 Å, to lie between two empty sites, and then has 2 Nb at 2.42 Å.", "At a charge of −1, DD-RSH-CAM leaves a force of 1.5 eV/Å, net of any in the perfect cell, on an atom, so that state might gain up to some tenths of an eV by relaxing.", "In the study in r²SCAN, the last electron at a charge of −1 is bound hardly more deeply, if at all, than one that traps itself in the perfect crystal, which gains 0.69 eV with its self-interaction avoided. So it may belong or pass to the host, and that charge may not be stable."]}, "run_times": {"this_property": ["Our DFT code, r²SCAN DFPT permittivity and Born charges with their ground state (20 atoms, 24 k-points, further k-points of its own for the field's response): 22 s on 16 vCPUs (AMD EPYC).", "Our DFT code, RPA@r²SCAN dielectric matrix at one q-point with its ground state (20 atoms, 3 k-points, 2,511 empty bands, 100 eV screening cutoff): 5.3 min on 16 vCPUs (Intel Xeon).", "Our DFT code, DD-RSH-CAM single point (20 atoms, 32 k-points): 4.0 min on 32 vCPUs (Intel Xeon).", "Our DFT code, r²SCAN single point, 2 runs (20 atoms): 14 s (24 k-points) and 35 s (72 k-points) on 4 vCPUs (AMD EPYC).", "Our DFT code, r²SCAN single point with band energies, 2 runs (20 atoms, 24 k-points): 12 s (bands at 24 k-points) and 25 s (bands at 35 k-points) on 16 vCPUs (AMD EPYC).", "Our DFT code, HSE06 single point (20 atoms, 32 k-points): 1.7 min on 32 vCPUs (Intel Xeon).", "Our DFT code, r²SCAN single point with band energies (20 atoms, 45 k-points, bands at 4 k-points): 16 s on 4 vCPUs (AMD EPYC).", "Our DFT code, r²SCAN DFPT Γ-point phonons, permittivity and Born charges with their ground state (20 atoms, 24 k-points, further k-points of its own for the field's response): 68 s on 16 vCPUs (AMD EPYC).", "pydefect, finite-size charge corrections, 11 runs: 2 to 3 s each on 4 vCPUs (AMD EPYC), summing to 24 s.", "Its runs, timed or not, include those on the perfect crystal, and the semilocal search for the defect's structures."]}}